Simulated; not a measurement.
{"formula": "Mg3PtBi", "space_group": "P2_1/m", "property": "electric field gradients and quadrupole couplings", "method": {"name": "r²SCAN", "program": "dft", "known_error": "These runs use's own PAW data, which differ from the ground state's."}, "notes": ["Spin–orbit coupling is left out, which can move the gradients at and beside Pt and Bi. In our tests it moved some heavy elements' by next to nothing, and Bi's in Bi₂Se₃ by over half.", "We haven't compared a gradient at Pt with measurement, so the known error doesn't cover it."], "caution": "Some of these results are doubtful; see the notes after them.", "values": {"sites": {"Mg1": {"Vzz_1e21_V_per_m2": 1.86, "asymmetry": 0.52, "isotope": "25Mg", "quadrupole_coupling_size_MHz": 8.97, "highest_NQR_line_MHz": 2.57}, "Mg2": {"Vzz_1e21_V_per_m2": -2.03, "asymmetry": 0.27, "isotope": "25Mg", "quadrupole_coupling_size_MHz": 9.76, "highest_NQR_line_MHz": 2.89}, "Mg3": {"Vzz_1e21_V_per_m2": 1.05, "asymmetry": 0.02, "isotope": "25Mg", "quadrupole_coupling_size_MHz": 5.03, "highest_NQR_line_MHz": 1.51}, "Pt": {"Vzz_1e21_V_per_m2": 23.8, "asymmetry": 0.35}, "Bi": {"Vzz_1e21_V_per_m2": 34.1, "asymmetry": 0.49, "Vzz_axis": "along a", "isotope": "209Bi", "quadrupole_coupling_size_MHz": 348, "highest_NQR_line_MHz": 56.9}}}, "structure": {"cell": {"a": 7.239, "b": 4.347, "c": 7.604, "beta": 108.77}, "sites": [["Mg", "2e", 0.0342, 0.25, 0.2358], ["Mg", "2e", 0.3125, 0.25, 0.9413], ["Mg", "2e", 0.6926, 0.25, 0.396], ["Pt", "2e", 0.075, 0.25, 0.6119], ["Bi", "2e", 0.6602, 0.25, 0.7886]], "relaxed_in": "r²SCAN", "starting_structure": "a calculated one from the Alexandria database"}, "ground_state": {"method": "r²SCAN", "program": "dft", "energy_above_hull_meV_per_atom": 91, "magnetic_order": "none"}, "notes_on_the_results": {"notes": ["The gradients are for atoms at rest. Vzz is the tensor's principal value of largest size. A coupling is the size of eQVzz/h, for the isotope's tabulated quadrupole moment Q (Stone, IAEA, INDC(NDS)-0833, 2021, and for Bi arXiv:2503.19488). A site's number counts its element's sites in the structure's order.", "By Löwdin's projections in the DFT code, Bi's p orbital along the axis of Vzz holds 1.49 electrons, and the two across it 1.61 each on average. These counts move charge from anions to cations, so they compare only between sites with like neighbours, and to about 0.03 electron. In our tests an imbalance of under 0.2 electron followed the gradient poorly.", "The gradient at Pt is what is left of large parts that cancel.", "At Mg1, Mg2, Mg3 and Pt, a coarser mesh of k-points may change the gradient by up to a quarter, or by 0.04 × 10²¹ V/m² where it is small.", "The remaining notes are on the crystal's structure and ground state.", "The crystal's relaxation moved far from the starting structure."]}, "run_times": {"this_property": ["r²SCAN single point with electric field gradients (10 atoms, 1,760 k-points): 73 s on 16 vCPUs (Intel Xeon).", "r²SCAN single point with electric field gradients on a coarser k-mesh as a check (10 atoms, 864 k-points): 1.8 min on 4 vCPUs (Intel Xeon).", "r²SCAN single point (10 atoms, 384 k-points): 14 s on 16 vCPUs (AMD EPYC).", "Together these used 30 vCPU-minutes."]}}